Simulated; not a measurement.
{"conductor": "Re (hcp)", "space_group": "P6_3/mmc (194)", "shape": "a free-standing (0001) film", "atoms_in_the_bare_cut's_repeat": "Re18", "nominal_thickness_nm_at_r²SCAN's_lattice": 4.02, "series": ["The (0001) films of Re (hcp)"], "about": "The ballistic conductance counts the channels that are open along the current, with the atoms at rest. It's the most that this perfect periodic structure could pass, with ideal contacts, and isn't a resistivity: a real line conducts far less once it's longer than a mean free path, and roughness can scatter its surface's states most.", "method": "Plane-wave PAW DFT in VASP, in r²SCAN, PBEsol, RPBE and PBEsol+SOC, at 450 eV, with the datasets Re, about 15 Å of vacuum and no dipole correction. The structure is r²SCAN's, and in PBEsol and RPBE it's scaled evenly to that method's own bulk volume, without being relaxed again. PBEsol+SOC adds spin–orbit coupling to PBEsol's converged potential, without further self-consistency. The self-consistent run, which gives the work function, has a Gaussian smearing of 0.06 eV, and k-points that span 60 Å or more. In its fixed potential we took the bands and their slopes at 114 k-points in r²SCAN. Our own script then continued each level linearly across its cell of that mesh, found the chemical potential at 300 K, and averaged the number of open channels over the electrons' energies. The bulk's values are calculated likewise, along the same direction. The nominal thickness is that of a layer that holds the conductor's atoms at the bulk's mean volume for an atom. The excess energy is at 0 K, over as much of the bulk crystal as its atoms make. 1 fΩ m² is 10⁻¹⁵ Ω m², and one quantum is 77.5 µS.", "structure_found_by": "It's a flat cut through the crystal. It keeps r²SCAN's bulk lattice along its plane, in the shortest repeat. PBEsol relaxed all its atoms, both as cut and from a shaken start with no symmetry. The shaken one ended no lower, to within 7 meV, so r²SCAN then relaxed the other. Longer repeats and other packings weren't searched, so it needn't be the lowest form, and a real film might reconstruct or break up. r²SCAN's relaxation has 0.1 eV of smearing, and k-points that span 40 Å or more. With those it also tried a start with parallel moments and one with mixed signs. No moment of 0.1 μB stayed that lowers the cell by 3 meV, so the final runs start with no spin.", "tests": "Our sums gave free electrons' exact conductance within 1% in one, two and three dimensions, but they can miscount at a node or a small gap, usually upwards, unless the mesh there is very fine. Several metals' bulk conductances are within about 1% of those that a second code, our DFT code, gave by another method, and CoSi's and CuAl2's within 3%. A finer mesh moved most tested bulks' by at most about 1%. In seven films, of Cu, Ru, Mo, NiAl, MoP, CoSi and NbAs, a cutoff of 600 eV, 5 Å more vacuum, denser k-points or a finer mesh for the bands moved r²SCAN's conductance by at most 1.1%, its excess energy by 0.4% and its work function by 0.03 eV (0.7%). ", "lab_check": "The conductance hasn't been checked against measurements. The work functions missed our check, on 24 clean faces of ten elements, in films of 1.5 nm or more, against Derry, Kern and Worth's recommended values (as arXiv:1902.07811 quotes them). On average r²SCAN's were 0.28 eV (5.9%) off, PBEsol's 0.20 eV (4.2%) and RPBE's 0.41 eV (8.7%), mostly too low, where our mark was 5%. Their changes between faces were 38 to 43% off, against a mark of 35%, though about 89% had the right sign.", "doubts": ["Some of these results are doubtful; see the notes after them."], "results": {"r²SCAN": {"ballistic_conductance_along": {"[11-20]": {"in_quanta_of_2e2_over_h_per_nm_of_width": 52.7, "per_area_of_the_cross_section_per_fOhm_m2": 1.02, "the_bulk's_per_fOhm_m2": 1.11, "over_the_bulk's": 0.916, "quanta_with_the_chemical_potential_shifted_by_eV": {"-0.2": 63.5, "-0.1": 56.3, "+0.1": 49.0, "+0.2": 49.5}, "conductivity_over_the_bulk's_if_all_states_had_one_lifetime": 0.893}, "[1-100]": {"in_quanta_of_2e2_over_h_per_nm_of_width": 53.3, "per_area_of_the_cross_section_per_fOhm_m2": 1.03, "the_bulk's_per_fOhm_m2": 1.11, "over_the_bulk's": 0.924, "quanta_with_the_chemical_potential_shifted_by_eV": {"-0.2": 62.5, "-0.1": 56.1, "+0.1": 49.9, "+0.2": 50.5}, "conductivity_over_the_bulk's_if_all_states_had_one_lifetime": 0.893}}, "density_of_states_at_the_chemical_potential_per_eV_and_atom_of_the_conductor": 0.642, "the_bulk's_density_of_states": 0.708, "work_function_eV": 4.96, "excess_energy_eV_per_atom": 0.125, "excess_energy_per_nominal_surface_J_m2": 2.74}, "PBEsol": {"lengths_scaled_by": 0.9967, "ballistic_conductance_along": {"[11-20]": {"in_quanta_of_2e2_over_h_per_nm_of_width": 54.0, "per_area_of_the_cross_section_per_fOhm_m2": 1.05, "the_bulk's_per_fOhm_m2": 1.16, "over_the_bulk's": 0.905, "quanta_with_the_chemical_potential_shifted_by_eV": {"-0.2": 64.9, "-0.1": 58.7, "+0.1": 51.9, "+0.2": 52.5}, "conductivity_over_the_bulk's_if_all_states_had_one_lifetime": 0.883}, "[1-100]": {"in_quanta_of_2e2_over_h_per_nm_of_width": 54.5, "per_area_of_the_cross_section_per_fOhm_m2": 1.06, "the_bulk's_per_fOhm_m2": 1.16, "over_the_bulk's": 0.913, "quanta_with_the_chemical_potential_shifted_by_eV": {"-0.2": 64.1, "-0.1": 58.6, "+0.1": 52.7, "+0.2": 53.5}, "conductivity_over_the_bulk's_if_all_states_had_one_lifetime": 0.883}}, "density_of_states_at_the_chemical_potential_per_eV_and_atom_of_the_conductor": 0.699, "the_bulk's_density_of_states": 0.742, "work_function_eV": 5.02, "excess_energy_eV_per_atom": 0.135, "excess_energy_per_nominal_surface_J_m2": 2.98}, "RPBE": {"lengths_scaled_by": 1.0086, "ballistic_conductance_along": {"[11-20]": {"in_quanta_of_2e2_over_h_per_nm_of_width": 52.8, "per_area_of_the_cross_section_per_fOhm_m2": 1.01, "the_bulk's_per_fOhm_m2": 1.1, "over_the_bulk's": 0.917, "quanta_with_the_chemical_potential_shifted_by_eV": {"-0.2": 64.1, "-0.1": 57.4, "+0.1": 49.4, "+0.2": 50.3}, "conductivity_over_the_bulk's_if_all_states_had_one_lifetime": 0.89}, "[1-100]": {"in_quanta_of_2e2_over_h_per_nm_of_width": 53.3, "per_area_of_the_cross_section_per_fOhm_m2": 1.02, "the_bulk's_per_fOhm_m2": 1.1, "over_the_bulk's": 0.926, "quanta_with_the_chemical_potential_shifted_by_eV": {"-0.2": 63.2, "-0.1": 57.0, "+0.1": 50.3, "+0.2": 51.3}, "conductivity_over_the_bulk's_if_all_states_had_one_lifetime": 0.89}}, "density_of_states_at_the_chemical_potential_per_eV_and_atom_of_the_conductor": 0.719, "the_bulk's_density_of_states": 0.775, "work_function_eV": 4.74, "excess_energy_eV_per_atom": 0.112, "excess_energy_per_nominal_surface_J_m2": 2.42}, "PBEsol+SOC": {"lengths_scaled_by": 0.9967, "ballistic_conductance_along": {"[11-20]": {"in_quanta_of_2e2_over_h_per_nm_of_width": 49.0, "per_area_of_the_cross_section_per_fOhm_m2": 0.948, "the_bulk's_per_fOhm_m2": 0.973, "over_the_bulk's": 0.975, "quanta_with_the_chemical_potential_shifted_by_eV": {"-0.2": 60.1, "-0.1": 53.6, "+0.1": 46.7, "+0.2": 46.2}, "conductivity_over_the_bulk's_if_all_states_had_one_lifetime": 0.959}, "[1-100]": {"in_quanta_of_2e2_over_h_per_nm_of_width": 49.0, "per_area_of_the_cross_section_per_fOhm_m2": 0.948, "the_bulk's_per_fOhm_m2": 0.974, "over_the_bulk's": 0.973, "quanta_with_the_chemical_potential_shifted_by_eV": {"-0.2": 58.9, "-0.1": 53.2, "+0.1": 47.1, "+0.2": 47.1}, "conductivity_over_the_bulk's_if_all_states_had_one_lifetime": 0.959}}, "density_of_states_at_the_chemical_potential_per_eV_and_atom_of_the_conductor": 0.625, "the_bulk's_density_of_states": 0.667}}, "agreement_on_the_conductance_per_area": {"[11-20]": {"range_across_methods_as_percent_of_their_mean": 10, "it_is": "within 3% of the bulk's in at least one method"}, "[1-100]": {"range_across_methods_as_percent_of_their_mean": 11, "it_is": "within 3% of the bulk's in at least one method"}}, "inside_the_film": {"about": "In r²SCAN. The shares of the conductance along [11-20] weigh each state by its projections on the atoms' spheres, which favour d orbitals.", "layers": 18, "spacings_of_the_top_layers_in_the_bulk_and_here_A": [[2.231, 2.084], [2.231, 2.319], [2.231, 2.162]], "percent_of_the_conductance_by_layer_from_the_top": [["Re", 6.7], ["Re", 4.5], ["Re", 5.6], ["Re", 5.3], ["Re", 5.8], ["Re", 5.3], ["Re", 5.7], ["Re", 5.5], ["Re", 5.6], ["Re", 5.6], ["Re", 5.5], ["Re", 5.7], ["Re", 5.3], ["Re", 5.8], ["Re", 5.3], ["Re", 5.6], ["Re", 4.5], ["Re", 6.7]], "surface_states": {"about": "States with over three quarters of their weight within 5 Å of the outermost atoms. We haven't tested which of them are topological.", "percent_of_the_conductance": 9, "percent_of_the_atoms_that_lie_there": 33}}, "structure_in_r²SCAN": {"repeat_A": [[2.7583, 0.0, 0.0], [1.3791, 2.3887, 0.0]], "currents'_directions": {"[11-20]": [1.0, 0.0, 0.0], "[1-100]": [0.0, -1.0, 0.0]}, "atoms_A": [["Re", 2.758, 1.592, 7.587], ["Re", 1.379, 0.796, 9.671], ["Re", 2.758, 1.592, 11.99], ["Re", 1.379, 0.796, 14.152], ["Re", 2.758, 1.592, 16.445], ["Re", 1.379, 0.796, 18.624], ["Re", 2.758, 1.592, 20.902], ["Re", 1.379, 0.796, 23.087], ["Re", 2.758, 1.592, 25.356], ["Re", 1.379, 0.796, 27.544], ["Re", 2.758, 1.592, 29.813], ["Re", 1.379, 0.796, 31.998], ["Re", 2.758, 1.592, 34.276], ["Re", 1.379, 0.796, 36.455], ["Re", 2.758, 1.592, 38.748], ["Re", 1.379, 0.796, 40.91], ["Re", 2.758, 1.592, 43.229], ["Re", 1.379, 0.796, 45.313]]}, "notes_on_the_results": {"doubts": ["A start with moments didn't settle or gave no result, so a lower magnetic state may be missed."]}, "run_times": ["r²SCAN relaxation of a bulk crystal, in VASP, 2 runs (2 atoms): 23 to 32 s each on 16 vCPUs (AMD EPYC).", "r²SCAN bands of a bulk crystal, in VASP (2 atoms): 216 s on 16 vCPUs (AMD EPYC).", "PBEsol relaxation of a bulk crystal, in VASP, 2 runs (2 atoms): 10 to 29 s each on 16 vCPUs (AMD EPYC).", "PBEsol bands of a bulk crystal, in VASP (2 atoms): 91 s on 16 vCPUs (Intel Xeon).", "RPBE relaxation of a bulk crystal, in VASP, 2 runs (2 atoms): 10 to 31 s each on 16 vCPUs (AMD EPYC, Intel Xeon).", "RPBE bands of a bulk crystal, in VASP (2 atoms): 67 s on 16 vCPUs (AMD EPYC).", "PBEsol bands with spin–orbit coupling of a bulk crystal, in VASP (2 atoms): 320 s on 16 vCPUs (Intel Xeon).", "PBEsol relaxation of a film, in VASP, 2 runs (18 atoms): 1,170 to 4,589 s each on 16 vCPUs (AMD EPYC).", "r²SCAN relaxation of a film, in VASP (18 atoms): 3,832 s on 16 vCPUs (AMD EPYC).", "r²SCAN single point of a film, in VASP, 4 runs (18 atoms): 7,410 to 20,500 s each on 16 vCPUs (AMD EPYC, Intel Xeon).", "r²SCAN bands of a film, in VASP (18 atoms): 13,309 s on 16 vCPUs (Intel Xeon).", "r²SCAN single point of a bulk crystal, in VASP (2 atoms): 23 s on 16 vCPUs (Intel Xeon).", "PBEsol bands of a film, in VASP (18 atoms): 1,969 s on 16 vCPUs (Intel Xeon).", "PBEsol single point of a bulk crystal, in VASP (2 atoms): 15 s on 16 vCPUs (Intel Xeon).", "RPBE bands of a film, in VASP (18 atoms): 1,980 s on 16 vCPUs (AMD EPYC).", "RPBE single point of a bulk crystal, in VASP (2 atoms): 13 s on 16 vCPUs (AMD EPYC).", "PBEsol bands with spin–orbit coupling of a film, in VASP (18 atoms): 6,152 s on 16 vCPUs (AMD EPYC)."]}